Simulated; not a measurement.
{"formula": "CuMoO4", "space_group": "P2/c", "property": "altermagnetism and spin splitting", "method": {"name": "r²SCAN+U (U = 3 eV on Cu and 2.7 eV on Mo)", "program": "dft", "known_error": "Its classing of a given order agreed with a second analysis for all 137 antiferromagnets in our tests, so it is as sure as the calculated order and structure."}, "notes": ["These values belong to the calculated collinear order, which may well not be the real one, and another order would have others.", "The remaining notes are on the crystal's structure and ground state.", "In our tests on ten oxides and oxychlorides of divalent Cu, the gap in r²SCAN with a U missed measured ones by 0.4 eV on average, and was from 1.0 too narrow to 0.4 too wide.", "r²SCAN+U can choose the wrong magnetic order, or give one to a crystal that really has none."], "caution": "The crystal's structure or ground state is in some doubt; see the notes after the results.", "structure": {"cell": {"a": 4.651, "b": 5.832, "c": 4.818, "beta": 92.09}, "sites": [["Cu", "2e", 0, 0.1748, 0.25], ["Mo", "2f", 0.5, 0.6829, 0.25], ["O", "4g", 0.2408, 0.1335, 0.5783], ["O", "4g", 0.2836, 0.3947, 0.0566]], "relaxed_in": "r²SCAN+U (U = 3 eV on Cu and 2.7 eV on Mo)", "starting_structure": "a calculated one from the Open Quantum Materials Database"}, "values": {"is_altermagnet": false, "largest_spin_moment_within_a_sphere_μB": 0.73}, "ground_state": {"method": "r²SCAN+U", "program": "dft", "energy_above_hull_meV_per_atom": 17, "magnetic_order": "antiferromagnetic"}, "notes_on_the_results": {"notes": ["In the calculated order, spins are parallel out to 4.49 Å, and opposed in all of the Cu–Cu pairs at 4.65 Å and in none at 4.82 Å. The real crystal's pattern can be another.", "It isn't an altermagnet, since a translation takes one spin's atoms to the other's, which makes the two spins' bands the same at every k-point. None of the orders that were searched is one.", "The remaining notes are on the crystal's structure and ground state.", "The crystal lies 17 meV per atom above another structure of this formula, a measured one (COD 1535336) in space group P-1."]}}